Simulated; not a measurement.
{"formula": "Ca2Mg3Zn", "space_group": "P6_3/mmc", "property": "plasma frequency and Fermi velocity", "method": {"name": "r²SCAN", "program": "The DFT code and BoltzTraP2 26.3.1", "known_error": "In our tests on 28 metals, its plasma frequencies missed the measured ones by 13% in the median and were mostly too high, most of all in the magnets Fe and FeSn, at 1.7 and 2.6 times the measured."}, "notes": ["BoltzTraP2 interpolated the bands from 2464 irreducible k-points. The sums over the Fermi surface are at 300 K, without spin–orbit coupling. The plasma frequency is Drude's, unscreened. All electrons are taken to have one mean free path λ, which isn't calculated. Correlations that make electrons heavier are left out."], "values": {"plasma_frequency_eV": 3.96, "rms_fermi_velocity_1e5_m_per_s": 5.37, "resistivity_times_mean_free_path_1e-16_ohm_m2": 17.9, "lowest_plasma_frequency_eV": 3.8, "highest_plasma_frequency_eV": 4.26, "resistivity_times_mean_free_path_along_best_axis_1e-16_ohm_m2": 16.0, "resistivity_times_mean_free_path_along_worst_axis_1e-16_ohm_m2": 19.0}, "structure": {"cell": {"a": 6.098, "c": 9.574}, "sites": [["Ca", "4f", "1/3", "2/3", 0.0584], ["Mg", "6h", 0.8365, 0.673, 0.25], ["Zn", "2a", 0, 0, 0]], "relaxed_in": "r²SCAN", "starting_structure": "a calculated one from the Alexandria database"}, "ground_state": {"method": "r²SCAN", "program": "dft", "energy_above_hull_meV_per_atom": 19, "magnetic_order": "none"}, "notes_on_the_results": {"notes": ["The plasma frequency is 3.80 eV in the ab plane and 4.26 along c, with a root mean square of 3.96. On their own k-mesh, these sums have 0.54 states per eV and atom at the Fermi level.", "The resistivity times λ is 19.0 × 10⁻¹⁶ Ω m² in the ab plane and 16.0 along c, with a harmonic mean of 17.9."]}, "run_times": {"this_property": ["r²SCAN single point with band energies (12 atoms, 196 k-points, bands at 30 k-points): 20 s on 4 vCPUs (AMD EPYC).", "r²SCAN single point with band energies, 11 runs (12 atoms, 196 k-points): from 10 s (bands at 64 k-points) to 39 s (bands at 1,232 k-points) on 16 vCPUs (AMD EPYC), summing to 3.7 min.", "BoltzTraP2, band interpolation and Boltzmann transport, 6 runs (12 atoms, 8 bands): from 4 s (30 irreducible k-points) to 67 s (2,464 irreducible k-points) on 4 vCPUs (AMD EPYC), summing to 1.9 min.", "Together these used 68 vCPU-minutes."]}}